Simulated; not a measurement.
{"formula": "PdAuZn", "space_group": "I4mm", "property": "plasma frequency and Fermi velocity", "method": {"name": "r²SCAN", "program": "The DFT code and BoltzTraP2 26.3.1", "known_error": "In our tests on 28 metals, its plasma frequencies missed the measured ones by 13% in the median and were mostly too high, most of all in the magnets Fe and FeSn, at 1.7 and 2.6 times the measured."}, "notes": ["BoltzTraP2 interpolated the bands from 387 irreducible k-points. The sums over the Fermi surface are at 300 K, without spin–orbit coupling. The plasma frequency is Drude's, unscreened. All electrons are taken to have one mean free path λ, which isn't calculated. Correlations that make electrons heavier are left out."], "structure": {"cell": {"a": 2.99, "c": 10.2}, "sites": [["Pd", "2a", 0, 0, 0], ["Au", "2a", 0, 0, 0.3095], ["Zn", "2a", 0, 0, 0.6452]], "relaxed_in": "r²SCAN", "starting_structure": "a calculated one from the Alexandria database"}, "values": {"plasma_frequency_eV": 7.05, "rms_fermi_velocity_1e5_m_per_s": 9.49, "resistivity_times_mean_free_path_1e-16_ohm_m2": 10.3, "lowest_plasma_frequency_eV": 6.81, "highest_plasma_frequency_eV": 7.5, "resistivity_times_mean_free_path_along_best_axis_1e-16_ohm_m2": 10.2, "resistivity_times_mean_free_path_along_worst_axis_1e-16_ohm_m2": 10.5}, "ground_state": {"method": "r²SCAN", "program": "dft", "energy_above_hull_meV_per_atom": 44, "magnetic_order": "none"}, "notes_on_the_results": {"notes": ["The plasma frequency is 6.81 eV in the ab plane and 7.50 along c, with a root mean square of 7.05. On their own k-mesh, these sums have 0.32 states per eV and atom at the Fermi level.", "The resistivity times λ is 10.2 × 10⁻¹⁶ Ω m² in the ab plane and 10.5 along c, with a harmonic mean of 10.3."]}, "run_times": {"this_property": ["r²SCAN single point with band energies, 3 runs (3 atoms, 972 k-points): from 9 s (bands at 161 k-points) to 24 s (bands at 320 k-points) on 4 vCPUs, summing to 53 s.", "BoltzTraP2, band interpolation and Boltzmann transport, 2 runs (3 atoms, 3 bands): 6 s (161 irreducible k-points) and 7 s (387 irreducible k-points) on 4 vCPUs (Intel Xeon).", "Together these used 4.4 vCPU-minutes."]}}